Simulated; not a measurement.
{"formula": "CrVO3", "space_group": "P1", "property": "magnetic ground state among collinear orders", "method": {"name": "r²SCAN+U (U = 1 eV on Cr and 1 eV on V)", "program": "dft", "known_error": "On oxides and halides with a U in our tests, it told rightly whether a magnet has a net moment or is an antiferromagnet in 158 of 184, missed measured ordered moments by 0.3 μB on average, and gave an order to 10 of 11 that really have none. Its competing phases and elements may have used any of our builds. Put on one zero, their energies agreed within 0.13 meV per atom in nine of ten, but about one magnetic run in fifty ended in another state."}, "notes": ["The moments are spins alone, and a site's is that within a sphere whose radius is about 0.4 of its atom's shortest bond.", "A label such as Cr1 counts that element's sites, in the structure's order.", "In our tests on oxides, the gap in r²SCAN with a U missed measured ones by 0.5 eV on average, and was about as often too wide as too narrow."], "caution": "Some of these results are doubtful; see the notes after them.", "structure": {"cell": {"a": 5.008, "b": 5.411, "c": 8.637, "alpha": 74.75, "beta": 89.98, "gamma": 62.7}, "sites": [["Cr", "1a", 0, 0, 0], ["Cr", "1a", 0.0432, 0.9187, 0.3503], ["Cr", "1a", 0.5005, 0.0025, 0.5023], ["Cr", "1a", 0.7907, 0.4171, 0.6002], ["V", "1a", 0.2412, 0.5086, 0.75], ["V", "1a", 0.2994, 0.4049, 0.1015], ["V", "1a", 0.5414, 0.9097, 0.8513], ["V", "1a", 0.7507, 0.5101, 0.253], ["O", "1a", 0.0519, 0.2054, 0.148], ["O", "1a", 0.0526, 0.2071, 0.4557], ["O", "1a", 0.0799, 0.21, 0.7998], ["O", "1a", 0.4517, 0.7113, 0.0506], ["O", "1a", 0.4894, 0.7129, 0.3989], ["O", "1a", 0.4981, 0.7123, 0.7024], ["O", "1a", 0.5482, 0.2104, 0.649], ["O", "1a", 0.5524, 0.2069, 0.952], ["O", "1a", 0.5953, 0.2071, 0.3025], ["O", "1a", 0.9513, 0.7108, 0.5489], ["O", "1a", 1.0004, 0.7037, 0.8997], ["O", "1a", 0.9956, 0.7105, 0.2048]], "relaxed_in": "r²SCAN+U (U = 1 eV on Cr and 1 eV on V)", "starting_structure": "a calculated one from the Materials Project"}, "values": {"magnetic_order": "ferrimagnetic", "kind_of_order_is_decided_in_this_method": false, "net_moment_μB_per_formula_unit": 1.0, "magnetisation_T": 0.23, "site_moments_μB": {"Cr1": 2.43, "Cr2": -2.36, "Cr3": 2.43, "Cr4": -2.38, "V1": 1.47, "V2": 1.48, "V3": -1.43, "V4": 1.49}, "list_of_orders": [{"order": "the ground state's order (spins opposed in all of the Cr3–Cr4 pairs at 2.72 Å, all of the Cr2–V4 pairs at 2.73 Å, none of the Cr1–V2 pairs at 2.74 Å, all of the V1–V3 pairs at 2.76 Å, all of the Cr2–V2 pairs at 3.66 Å, all at 3.68 Å and all of the V2–V3 pairs at 3.68 Å)", "energy_meV_per_magnetic_atom": -17.2}, {"order": "spins opposed in none of the Cr3–Cr4 pairs at 2.72 Å, none of the Cr2–V4 pairs at 2.73 Å, none of the Cr1–V2 pairs at 2.74 Å, all of the V1–V3 pairs at 2.76 Å, all of the Cr2–V2 pairs at 3.66 Å, all at 3.68 Å and all of the V2–V3 pairs at 3.68 Å", "energy_meV_per_magnetic_atom": -15.2}, {"order": "spins opposed in none of the Cr3–Cr4 pairs at 2.72 Å, none of the Cr2–V4 pairs at 2.73 Å, none of the Cr1–V2 pairs at 2.74 Å, all of the V1–V3 pairs at 2.76 Å, none of the Cr2–V2 pairs at 3.66 Å, none at 3.68 Å and all of the V2–V3 pairs at 3.68 Å", "energy_meV_per_magnetic_atom": -13.6}, {"order": "Cr opposed to V (spins opposed in none of the Cr3–Cr4 pairs at 2.72 Å, all of the Cr2–V4 pairs at 2.73 Å, all of the Cr1–V2 pairs at 2.74 Å, none of the V1–V3 pairs at 2.76 Å, all of the Cr2–V2 pairs at 3.66 Å, all at 3.68 Å and none of the V2–V3 pairs at 3.68 Å)", "energy_meV_per_magnetic_atom": -1.5}, {"order": "parallel spins", "energy_meV_per_magnetic_atom": 0}]}, "ground_state": {"method": "r²SCAN+U", "program": "dft", "energy_above_hull_meV_per_atom": 7}, "notes_on_the_results": {"notes": ["By their coarse meshes of k-points, the list's energies can be several meV off.", "The magnetic order is undecided, since the lowest states are too close to rank with confidence. One of them has opposed spins and no net moment, and the values are for another. Spins are opposed in all of the Cr3–Cr4 pairs at 2.69 Å and in all of the Cr2–V4 pairs at 2.72 Å.", "This is the lowest state found from 52 collinear starts. The list's distances and energies, per Cr or V atom, are from rougher runs with fewer k-points, on the structure relaxed from parallel spins. With the two compared states relaxed and with the full k-points, this state lies 23 meV per Cr or V atom below parallel spins. The gap depends on the order: in r²SCAN+U and on the same k-points, another state, with opposed spins and no net moment, has a gap that is 0.31 eV wider. The list leaves out further states, from −12.1 up.", "The electrons with a U may settle in several states, and this is the lowest that a search found in this cell."]}}